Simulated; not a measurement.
{"subject": "Diffusion of one Ti adatom at a close-packed step of Fe(110)", "series": ["Adatoms at a close-packed step of Fe(110), in which the adatom changes", "Ti adatoms at a close-packed step of metals' bcc (110) faces, in which the substrate's metal changes"], "substrate": "The cell has Fe₈₀ and one adatom, in 9.91 × 10.70 Å at 90°, and is 24.0 Å high. It was cut from the bcc crystal (a = 2.861 Å in RPBE), with close-packed rows along x, and its lowest 40 atoms are held. The slab is the vicinal (5 4 1) face, whose straight steps have no kinks and lie only four or five rows apart. In RPBE the slab's moments of over 0.3 μB are all parallel. The clean slab was relaxed in each semilocal method, also from one random shake, which found nothing lower by over 0.02 eV. No other reconstruction was tried, whatever the real face does.", "method": {"RPBE": "Plane-wave PAW in the DFT code, with a cutoff of 420 eV (the middle of a smooth one), 3 × 3 k-points centred on Γ, Gaussian smearing of 0.15 eV extrapolated to zero, and a dipole correction. Spin is collinear, with a free moment. Each site and saddle is converged to 0.03 eV/Å on DFT's own forces, and each saddle's DFT curvature along its path is negative or nearly zero, unless a doubt says otherwise. Forces had an SCF tolerance of 1e-6 eV an atom, which is looser than the default. Each energy had the default, and the program's search for lower electronic states. In a magnetic slab that search keeps the order of the slab's moments.", "r²SCAN+rVV10": "Converged in the same way at its own lattice constant (-0.2%), with a cutoff of 510 eV. Its points began at RPBE's, and it had no search of its own for other sites or paths.", "search": "The learned potential PET-OMat-S v1.0.0, corrected to this case's 51 RPBE points, proposed the structures. From 20 unlike places it found 2 sites and traced 6 paths between sites, and 1 exchange with one surface atom, of which DFT followed the lowest if it came within about 0.6 eV of the hops. Every energy here is DFT's, but which sites a saddle joins, and the stability of each point in other directions, rest on that corrected potential.", "left_out": "The energies have no zero-point or thermal part, and no spin–orbit coupling. The cell is neutral, and the surface has no defects but those named."}, "known_errors": ["Against 5 measured barriers along steps, r²SCAN+rVV10's median error is 35% (0.27 eV), and against 10 measured Ehrlich–Schwoebel barriers it is 0.15 eV (120% of their mean size), with 0.68 eV the worst. PBEsol's are 39% and 136%, and RPBE's 30% and 98%. Always guessing the median measured value would err by 18% and 0.05 eV (44%), so both miss our marks. It was noticed afterwards that one measured descent probably counts from a trap at the step's brink. Counted so, r²SCAN+rVV10's median error falls to 0.10 eV (85%), which still misses. Real steps have kinks, at which descent can be easier. On flat faces, mostly of metals, r²SCAN+rVV10's barriers have a median error of 26% against 87 measurements, which misses our mark of 20%.", "Against 26 measured adsorption energies of metal atoms, nearly all on metals, r²SCAN+rVV10's median error is 26% (0.53 eV; always guessing the measured median gives 15%), and it binds too strongly in 21. That misses our mark of 10%.", "A harder search from other starts, begun on another potential, was made for 7 random cases of this sort (1 slower one had not ended, and may do worse). It changed none of 27 barriers by over 0.03 eV, and 1 more had a value in only one of the searches. Rearranged structures are only met by chance, and it met one over 0.1 eV below the usual search's lowest in none of those cases.", "In 4 random cases at steps, one more layer with a finer k-mesh and more vacuum changed barriers by a mean of 0.02 eV (4% of their mean size) and at most 0.05 eV, and adsorption energies by a mean of 0.01 eV (1% or less of their mean size) and at most 0.01 eV. It changed one case's Ehrlich–Schwoebel barriers by more, from +0.09 to -0.06 eV by a hop, and from -0.07 to -0.16 by exchange. Wider terraces weren't tried. "], "meanings": "An adsorption energy is from the clean slab and the free atom, and is negative where the atom binds. The terrace's hop runs along the step, between the first and second rows behind the edge's own. A barrier for descending counts from the lowest site at the brink, or from the terrace's if the brink has none. An Ehrlich–Schwoebel barrier is the descent's saddle less that of the terrace's hop. In an exchange the adatom takes the place of an atom of the edge, and pushes it out to the step's foot. Exchange on the terrace and along the foot isn't covered, though on some (100) faces it is the terrace's easier move.", "energies_eV": {"barrier for hopping on the terrace": {"RPBE": 0.111, "r²SCAN+rVV10": 0.145}, "barrier for hopping along the step's foot": {"RPBE": 0.16, "r²SCAN+rVV10": 0.167}, "barrier for descending by a hop": {"RPBE": 1.185, "r²SCAN+rVV10": 1.657}, "Ehrlich–Schwoebel barrier, by a hop": {"RPBE": 1.073, "r²SCAN+rVV10": 1.512}, "barrier for descending by exchange": {"RPBE": 0.681, "r²SCAN+rVV10": 0.83}, "Ehrlich–Schwoebel barrier, by exchange": {"RPBE": 0.57, "r²SCAN+rVV10": 0.685}, "energy at the step's foot, from the terrace": {"RPBE": -0.536, "r²SCAN+rVV10": -0.42}, "adsorption energy at the step's foot": {"RPBE": -5.631, "r²SCAN+rVV10": -5.672}}, "rates_per_second": {"about": "At 25, 100, 250 and 400 °C, for crossing one copy of that saddle from the site that its barrier counts from, by transition-state theory with no tunnelling or recrossing. Every method takes RPBE's prefactors, which treat the adatom alone, on a held slab, as a quantum harmonic oscillator. The prefactors haven't been checked against measurements, and an error of 0.1 eV in a barrier changes a rate 49-fold at 25 °C and 5.6-fold at 400 °C.", "hopping on the terrace": {"prefactor": "1.8e12, 1.8e12, 1.8e12, 1.8e12 (from vibrations of 1.7, 2.3 and 7.1 THz at the site, and 2.2 and 7.2 THz across the saddle)", "RPBE": "2.4e10, 5.8e10, 1.5e11, 2.7e11", "r²SCAN+rVV10": "6.4e9, 2.0e10, 7.3e10, 1.5e11"}, "hopping along the step's foot": {"prefactor": "2.4e12, 2.4e12, 2.3e12, 2.3e12 (from vibrations of 2.3, 3.5 and 6.5 THz at the site, and 3.4 and 6.4 THz across the saddle)", "RPBE": "4.7e9, 1.6e10, 6.8e10, 1.5e11", "r²SCAN+rVV10": "3.5e9, 1.3e10, 5.8e10, 1.3e11"}, "descending by a hop": {"prefactor": "1.7e12, 1.7e12, 1.7e12, 1.7e12 (from vibrations of 1.7, 2.3 and 7.1 THz at the site, and 1.8 and 9.2 THz across the saddle)", "RPBE": "1.6e-8, 1.7e-4, 6.6e0, 2.3e3", "r²SCAN+rVV10": "1.7e-16, 7.1e-11, 1.9e-4, 6.8e-1"}, "descending by exchange": {"prefactor": "1.8e12, 1.8e12, 1.8e12, 1.8e12 (assumed to be that for hopping on the terrace, so these rates may be tenfold off or more)", "RPBE": "5.6e0, 1.2e3, 5.0e5, 1.4e7", "r²SCAN+rVV10": "1.7e-2, 1.1e1, 1.8e4, 1.1e6"}}, "sites_and_saddles_in_RPBE": {"terrace site": {"nearest_neighbours_A": "1 Fe at 2.27, 1 Fe at 2.31, 1 Fe at 2.61, 1 Fe at 2.65", "distance_beyond_the_edge's_row_A": -3.54, "height_over_the_edge's_row_A": 1.75, "most_displaced_atom_of_the_slab": "Fe, by 0.09 Å", "adatom's_Bader_charge_e": 0.81, "adatom's_Hirshfeld_moment_muB_along_the_top_layer's": -1.41, "change_in_the_work_function_eV": -0.6, "atoms_around_the_adatom_A": "Ti 0.00 0.00 0.00; Fe 0.83 0.79 -1.96; Fe -0.81 -1.54 -1.51; Fe -1.65 0.78 -1.87; Fe 1.66 -1.50 -1.42; Fe -0.01 -0.73 -3.70; Fe -0.03 3.09 -2.21; Fe 3.28 0.77 -1.82; Fe -3.26 -1.48 -1.39; Fe 0.15 -3.75 -1.01"}, "saddle on the terrace": {"energy_over_the_terrace_site_eV": 0.111, "nearest_neighbours_A": "1 Fe at 2.19, 1 Fe at 2.25", "distance_beyond_the_edge's_row_A": -3.55, "height_over_the_edge's_row_A": 1.76, "most_displaced_atom_of_the_slab": "Fe, by 0.12 Å", "adatom's_Bader_charge_e": 0.81, "adatom's_Hirshfeld_moment_muB_along_the_top_layer's": -1.32, "change_in_the_work_function_eV": -0.58, "adatom's_rough_share_of_the_motion_along_the_path": 0.95, "atoms_around_the_adatom_A": "Ti 0.00 0.00 0.00; Fe -0.44 0.79 -2.00; Fe 0.43 -1.59 -1.53; Fe 2.01 0.75 -1.85; Fe -2.01 -1.50 -1.41; Fe -2.88 0.78 -1.84; Fe 2.87 -1.53 -1.39; Fe 1.23 -0.73 -3.69; Fe -1.27 -0.75 -3.69; Fe 1.20 3.06 -2.24; Fe -1.28 3.10 -2.22; Fe -1.10 -3.78 -1.05; Fe 1.38 -3.81 -1.01"}, "saddle of the descent by a hop": {"energy_over_the_terrace_site_eV": 1.185, "nearest_neighbours_A": "1 Fe at 1.82", "distance_beyond_the_edge's_row_A": 0.63, "height_over_the_edge's_row_A": 1.52, "most_displaced_atom_of_the_slab": "Fe, by 0.16 Å", "adatom's_Bader_charge_e": 0.72, "adatom's_Hirshfeld_moment_muB_along_the_top_layer's": -0.51, "change_in_the_work_function_eV": -0.59, "adatom's_rough_share_of_the_motion_along_the_path": 0.92, "atoms_around_the_adatom_A": "Ti 0.00 0.00 0.00; Fe -0.35 0.42 -1.74; Fe 2.12 0.35 -1.62; Fe -2.77 0.34 -1.57; Fe 1.21 2.63 -1.98; Fe -1.28 2.69 -1.95; Fe 1.12 -1.20 -3.28; Fe -1.37 -1.24 -3.26; Fe 0.42 1.14 -3.85"}, "saddle of the descent by exchange": {"energy_over_the_terrace_site_eV": 0.681, "nearest_neighbours_A": "1 Fe at 2.33, 1 Fe at 2.36, 1 Fe at 2.41, 1 Fe at 2.74", "distance_beyond_the_edge's_row_A": -1.05, "height_over_the_edge's_row_A": 1.5, "most_displaced_atom_of_the_slab": "Fe, by 0.81 Å", "adatom's_Bader_charge_e": 0.8, "adatom's_Hirshfeld_moment_muB_along_the_top_layer's": -1.3, "change_in_the_work_function_eV": -0.52, "adatom's_rough_share_of_the_motion_along_the_path": 0.21, "atoms_around_the_adatom_A": "Ti 0.00 0.00 0.00; Fe -1.21 0.95 -1.75; Fe -0.29 -2.10 -1.06; Fe 1.30 1.04 -1.74; Fe 2.09 -1.26 -1.26; Fe -2.63 -1.23 -1.24; Fe 0.37 -0.57 -3.36; Fe 0.37 3.28 -2.07; Fe -2.10 -0.54 -3.48; Fe -3.68 1.00 -1.63; Fe 3.74 0.96 -1.61"}, "site at the step's foot": {"energy_over_the_terrace_site_eV": -0.536, "nearest_neighbours_A": "1 Fe at 2.34, 1 Fe at 2.38, 1 Fe at 2.53, 1 Fe at 2.65, 1 Fe at 2.76", "distance_beyond_the_edge's_row_A": 2.37, "height_over_the_edge's_row_A": -0.13, "most_displaced_atom_of_the_slab": "Fe, by 0.12 Å", "adatom's_Bader_charge_e": 0.89, "adatom's_Hirshfeld_moment_muB_along_the_top_layer's": -1.12, "change_in_the_work_function_eV": -0.27, "atoms_around_the_adatom_A": "Ti 0.00 0.00 0.00; Fe -0.71 -1.49 -1.66; Fe 0.91 0.83 -2.04; Fe -0.61 2.43 -0.31; Fe -1.59 0.82 -1.96; Fe 1.76 -1.45 -1.56; Fe 1.83 2.32 -0.33; Fe -3.16 -1.43 -1.52; Fe -3.06 2.34 -0.31; Fe 0.11 -0.68 -3.83; Fe 0.14 -3.73 -1.11; Fe 3.37 0.81 -1.97; Fe 0.13 3.14 -2.49"}, "saddle along the step's foot": {"energy_over_the_terrace_site_eV": -0.376, "nearest_neighbours_A": "1 Fe at 2.28, 1 Fe at 2.31, 1 Fe at 2.60", "distance_beyond_the_edge's_row_A": 2.42, "height_over_the_edge's_row_A": -0.15, "most_displaced_atom_of_the_slab": "Fe, by 0.14 Å", "adatom's_Bader_charge_e": 0.89, "adatom's_Hirshfeld_moment_muB_along_the_top_layer's": -1.14, "change_in_the_work_function_eV": -0.26, "adatom's_rough_share_of_the_motion_along_the_path": 0.95, "atoms_around_the_adatom_A": "Ti 0.00 0.00 0.00; Fe -0.22 0.91 -2.08; Fe 0.66 -1.46 -1.66; Fe 0.75 2.47 -0.31; Fe -1.81 -1.41 -1.57; Fe -1.67 2.42 -0.28; Fe 2.22 0.85 -1.92; Fe -2.68 0.86 -1.94; Fe 3.10 -1.42 -1.50; Fe -0.97 -3.67 -1.11; Fe -1.02 -0.64 -3.81; Fe 3.23 2.41 -0.28; Fe 1.48 -0.62 -3.81; Fe 1.50 -3.70 -1.10; Fe -0.99 3.21 -2.48"}}, "clean_surface": {"work_function_eV": {"RPBE": 4.31, "r²SCAN+rVV10": 4.61}, "largest_Hirshfeld_moment_of_an_atom_muB": {"RPBE": 3.01, "r²SCAN+rVV10": 3.13}}, "free_atom": {"moment_muB": {"RPBE": 3.7, "r²SCAN+rVV10": 4.0}, "note": "Each is that method's lowest state, while the real atom has 2 unpaired electrons (by ASE's table)."}, "run_times": ["r²SCAN+rVV10 relaxation of a bulk metal in the DFT code (1 atoms): 10 s on 8 vCPUs (AMD EPYC).", "r²SCAN+rVV10 relaxation of a clean slab (80 atoms): 50 s on one H100.", "RPBE relaxation of a bulk metal in the DFT code (1 atoms): 7 s on 8 vCPUs (AMD EPYC).", "RPBE relaxation of a clean slab, 2 runs (80 atoms): 13 to 34 s each on one H100.", "search for sites and paths on the learned potential PET-OMat-S v1.0.0 (81 atoms): 242 s on 8 vCPUs (AMD EPYC).", "RPBE single points that steer the search in the DFT code, 12 runs (81 atoms): 22 to 41 s each on one H100.", "search for sites and paths on the learned potential PET-OMat-S v1.0.0, corrected to the DFT points so far, 4 runs (81 atoms): 400 to 474 s each on 8 vCPUs (AMD EPYC, Intel Xeon).", "RPBE points that settle a minimum, and its search for lower states, in the DFT code, 3 runs (81 atoms): 39 to 84 s each on one H100.", "RPBE points that settle a saddle, and its search for lower states, in the DFT code, 4 runs (81 atoms): 48 to 75 s each on one H100.", "RPBE single point of a clean slab, with the search for lower states, in the DFT code (80 atoms): 22 s on one H100.", "RPBE states of a free atom in the DFT code (1 atoms): 65 s on 8 vCPUs (AMD EPYC).", "RPBE single points for the adatom's vibrations in the DFT code, 5 runs (81 atoms): 31 to 54 s each on one H100.", "r²SCAN+rVV10 single point of a clean slab, with the search for lower states, in the DFT code (80 atoms): 30 s on one H100.", "r²SCAN+rVV10 states of a free atom in the DFT code (1 atoms): 75 s on 8 vCPUs (AMD EPYC).", "r²SCAN+rVV10 points that settle a minimum, and its search for lower states, in the DFT code, 2 runs (81 atoms): 50 to 61 s each on one H100.", "r²SCAN+rVV10 points that settle a saddle, and its search for lower states, in the DFT code, 4 runs (81 atoms): 66 to 131 s each on one H100."]}